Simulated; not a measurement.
{"formula": "Y2Ag7Al3", "space_group": "P2/m", "property": "Bader charges", "method": {"name": "r²SCAN, with Bader's analysis of the density", "program": "our DFT code", "known_error": "In our tests on over 100 crystals, our DFT code's and VASP's mean charges of an element differed by 0.01 e in the median, and by about 0.3 e at most, in perchlorates, where our DFT code's match a calculation with all the electrons."}, "notes": ["Sites are numbered by element in the order of the structure's list, and are given only where an element's atoms differ by 0.05 e or more.", "A Bader charge is not an oxidation state: in a salt it's usually smaller, and in an alloy it also counts how the atoms share the space.", "Our own script averages the atoms' charges, and gives any maximum of the density on a bond between two like atoms of a non-metal or metalloid to those atoms.", "Electrons between the atoms, as in an electride, count as an atom's unless the density has a maximum there."], "structure": {"cell": {"a": 5.526, "b": 4.525, "c": 9.24, "beta": 90.51}, "sites": [["Y", "2m", 0.2406, 0, 0.749], ["Ag", "1b", 0, 0.5, 0], ["Ag", "1e", 0.5, 0.5, 0], ["Ag", "1f", 0, 0.5, 0.5], ["Ag", "2m", 0.2552, 0, 0.0933], ["Ag", "2m", 0.2699, 0, 0.4123], ["Al", "1h", 0.5, 0.5, 0.5], ["Al", "2n", 0.2427, 0.5, 0.2486]], "relaxed_in": "r²SCAN", "starting_structure": "a calculated one, made by putting other elements into a structure from the Materials Project or the Crystallography Open Database and relaxing it with the learned potential PET-OMat"}, "values": {"mean_charges_e": {"Y": 1.75, "Ag": -0.85, "Al": 0.82}, "charges_of_unlike_sites_e": {"Ag1": -0.69, "Ag2": -0.57, "Ag3": -1.0, "Ag4": -0.78, "Ag5": -1.07, "Al1": 0.62, "Al2": 0.92}, "mean_basin_volumes_Å3": {"Y": 17.2, "Ag": 22.0, "Al": 14.2}}, "ground_state": {"method": "r²SCAN", "program": "our DFT code", "energy_above_hull_meV_per_atom": 39, "magnetic_order": "none"}, "run_times": {"this_property": ["Our DFT code, r²SCAN single point with Bader charges (12 atoms, 392 k-points): 17 s on 16 vCPUs (AMD EPYC)."]}}